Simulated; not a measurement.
{"formula": "BaGdO3", "space_group": "R-3c", "property": "band gap", "method": {"name": "HSE06, without phonons or spin–orbit coupling", "program": "dft", "known_error": "In our tests HSE06 and r²SCAN disagreed on which magnets are half-metals, as on Co₂MnSi and Co₂FeSi, and we have no test of one spin's gap against measurement."}, "notes": ["HSE06 exaggerates a metal's splitting of the spins, and can make a half-metal of one that really has no such gap, or no moments.", "The calculation keeps the crystal's symmetry, so it could miss a gap that needs orbitals or charges to order, or atoms to pair.", "The remaining notes are on the crystal's structure and ground state.", "Without a U, r²SCAN can turn an insulating oxide or halide with moments into a metal.", "r²SCAN can choose the wrong magnetic order in a metal."], "values": {"band_gap_eV": 0.0, "gap_of_one_spin_eV": 6.97}, "structure": {"cell": {"a": 6.223, "c": 14.969}, "sites": [["Ba", "6a", 0, 0, 0.25], ["Gd", "6b", 0, 0, 0], ["O", "18e", 0.4358, 0, 0.25]], "relaxed_in": "r²SCAN", "starting_structure": "a calculated one from the Alexandria database"}, "ground_state": {"method": "r²SCAN", "program": "dft", "energy_above_hull_meV_per_atom": 122, "band_gap_eV": 0.0, "magnetic_order": "ferromagnetic"}, "notes_on_the_results": {"notes": ["It is a half-metal in HSE06: the minority spin has a gap of 6.97 eV, with the Fermi level about 1.1 eV above the gap's lower edge.", "In r²SCAN it is a half-metal too."]}, "run_times": {"this_property": ["HSE06 single point with band energies, 2 runs (10 atoms, 108 k-points, bands at 6 k-points, spin-polarised): 4.1 to 4.3 min each on 16 vCPUs (AMD EPYC).", "PBEsol+U single point, 2 runs (10 atoms, 16 k-points, spin-polarised): 4 to 5 s each on 4 vCPUs (AMD EPYC).", "PBEsol+U search for the lowest filling of the orbitals (10 atoms, 16 k-points, spin-polarised, light settings): 3 s on 4 vCPUs (AMD EPYC).", "Together these used 2.3 vCPU-hours."]}}